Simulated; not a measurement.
{"formula": "BiGaAl2O6", "space_group": "C2/c", "property": "band gap under pressure", "method": {"name": "r²SCAN, from cells of slightly less and more volume with the shape and atoms relaxed, at 0 K", "program": "dft", "known_error": "In our tests of r²SCAN on nine mostly stiff crystals without moments, the gap's dE/d ln V was on average 1.0 eV from the measured one and its dE/dP 7 meV per GPa, though a soft crystal's error per GPa can be many times that."}, "notes": ["The slopes leave out spin–orbit coupling, which can change them.", "The remaining notes are on the crystal's structure and ground state.", "With spin–orbit coupling a gap in r²SCAN is usually too narrow, so it needn't be nearer the real one than the gap without."], "caution": "Some of these results are doubtful; see the notes after them.", "values": {"gap_slope_with_pressure_meV_per_GPa": 14.3, "gap_slope_with_log_volume_eV": -1.82, "least_direct_gap_slope_with_log_volume_eV": null, "hydrostatic_bulk_modulus_GPa": 127}, "structure": {"cell": {"a": 8.661, "b": 10.683, "c": 6.055, "beta": 116.12}, "sites": [["Bi", "4e", 0, 0.1044, 0.25], ["Ga", "4e", 0, 0.7965, 0.25], ["Al", "8f", 0.1288, 0.4261, 0.1688], ["O", "8f", 0.1003, 0.2671, 0.059], ["O", "8f", 0.1199, 0.4514, 0.4595], ["O", "8f", 0.1317, 0.0782, 0.6875]], "relaxed_in": "r²SCAN", "starting_structure": "a calculated one from the Alexandria database"}, "ground_state": {"method": "r²SCAN", "program": "dft", "energy_above_hull_meV_per_atom": 112, "band_gap_eV": 3.22, "band_gap_with_spin_orbit_eV": 2.74, "magnetic_order": "none"}, "notes_on_the_results": {"notes": ["With 2% less and more volume (steps of 0.02 in ln V), and the shape and atoms relaxed, the pressure changes by +2.62 and −2.45 GPa, which is a bulk modulus of 127 GPa. Each 1% of volume changes a by 0.40%, b by 0.36% and c by 0.16%, and the angles too.", "The r²SCAN gap changes by +34 meV when squeezed and by −39 meV when stretched, so dE/d ln V is −1.82 eV and dE/dP is 14.3 meV per GPa.", "The least direct gap changes by +36 meV when squeezed and by −46 meV when stretched. Those make no single slope. The squeezed side alone gives a dE/d ln V of −1.80 eV and the stretched side −2.31, and neither counts as a result.", "A small strain leads to a lower energy, so the structure may be unstable, and these results are for it with its symmetry kept.", "The remaining notes are on the crystal's structure and ground state.", "Without spin–orbit coupling, a wide gap in r²SCAN of an oxide of Bi is typically within about 10% of the measured edge of absorption."]}, "run_times": {"this_property": ["r²SCAN relaxation in a fixed cell, 7 runs (20 atoms, 150 k-points): from 13 s (1 step) to 34 s (6 steps) on 16 vCPUs (AMD EPYC), summing to 2.5 min.", "r²SCAN single point with band energies, 3 runs (20 atoms, 36 k-points, bands at 48 k-points): 7 to 8 s each on 16 vCPUs (AMD EPYC), summing to 23 s.", "Together these used 47 vCPU-minutes."]}}